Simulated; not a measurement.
{"formula": "CoRhPt2", "space_group": "Cmmm", "property": "relaxed structure and formation energy", "method": {"name": "r²SCAN", "program": "dft", "known_error": "On magnetic metals in our tests, it missed measured formation enthalpies by 0.08 eV per atom and volumes by 2% on average. Its competing phases and elements may have used any of our builds. Put on one zero, their energies agreed within 0.13 meV per atom in nine of ten, but about one magnetic run in fifty ended in another state."}, "notes": ["A learned potential took the relaxation's first steps, and DFT finished it. No distortion of lower symmetry was looked for, except any that an order of spins or orbitals brings, so the crystal may be unstable against one.", "The values with spin–orbit coupling rest on a further run, with no atom moved and the spins started along c. All the others leave it out.", "The hull is built from a list of measured and predicted phases of these elements, in the same method. Most of those were relaxed by a learned potential and then loosely by DFT, which in a few left the potential's cell as it was.", "In our tests the cohesive energies of 22 transition metals missed by 0.4 eV per atom on average, and a compound carries its elements' errors in proportion.", "The states at the Fermi level are averaged over about 0.1 eV.", "The formation energy is relative to ferromagnetic fcc Co (lower in r²SCAN than its usual form), fcc Rh and fcc Pt.", "Our list of phases has no other structure of this formula, so none was compared.", "r²SCAN puts the magnetic metals Cr, Fe and Co too low in energy beside many of their compounds, so one that has been made can seem unstable, most of all where that element is among its competing phases. In our tests, the formation energies of CoSb, Co₂P, Zr₂Co, HfCo₂, FeGe, FeSi and Cr₃Si lay about 0.1 to 0.2 eV per atom above measured ones, but those of Pt's alloys with Cr or Fe (CrPt₃, FePt, FePt₃ and Fe₃Pt) lay about as far below.", "r²SCAN can give a metal moments that are too large, or that the real one lacks, and can choose the wrong order."], "structure": {"cell": {"a": 5.388, "b": 7.7, "c": 2.705}, "sites": [["Co", "2a", 0, 0, 0], ["Rh", "2b", 0.5, 0, 0], ["Pt", "4f", 0.25, 0.25, 0.5]], "relaxed_in": "r²SCAN", "before_relaxation": {"source": "a calculated one from the Alexandria database", "space_group": "Cmmm", "cell": {"a": 5.441, "b": 7.725, "c": 2.725}, "sites": [["Co", "2a", 0, 0, 0], ["Rh", "2b", 0.5, 0, 0], ["Pt", "4f", 0.25, 0.25, 0.5]]}}, "values": {"formation_energy_eV_per_atom": -0.106, "energy_above_hull_meV_per_atom": 8, "cohesive_energy_eV_per_atom": 5.49, "band_gap_eV": 0.0, "states_at_fermi_level_per_eV_per_atom": 0.91, "unenhanced_sommerfeld_coefficient_mJ_per_K2_per_mol_of_atoms": 2.13, "density_g_per_cm3": 16.33, "volume_Å3_per_atom": 14.03, "magnetic_order": "ferromagnetic", "kind_of_order_is_decided_in_this_method": true, "net_moment_μB_per_formula_unit": 3.22, "formation_energy_with_spin_orbit_eV_per_atom": -0.102, "band_gap_with_spin_orbit_eV": 0.0, "states_at_fermi_level_with_spin_orbit_per_eV_per_atom": 0.82, "dimensions_of_bonding": 3, "is_polar": false, "nearest_neighbours_Å": {"Co–Rh": 2.69, "Pt–Pt": 2.69}, "neighbours": {"Co": "2 Rh at 2.69 Å, 2 Co at 2.71 Å and 8 Pt at 2.71 Å [cuboctahedron]", "Rh": "2 Co at 2.69 Å, 2 Rh at 2.71 Å and 8 Pt at 2.71 Å [cuboctahedron]", "Pt": "4 Pt (2 at 2.69 and 2 at 2.71 Å), 4 Co at 2.71 Å and 4 Rh at 2.71 Å [cuboctahedron]"}, "lowest_mixture_of_other_formulas": [{"formula": "CoPt2", "space_group": "I4/mmm", "share_of_atoms": 0.75, "formation_energy_eV_per_atom": -0.152, "structure_is_from": "Alexandria"}, {"formula": "Rh", "share_of_atoms": 0.25}], "energy_above_that_mixture_meV_per_atom": 8}, "run_times": {"relaxation_and_ground_state": ["The learned potential PET-OMat, first guess at the structure, which DFT may not use (4 atoms): 10 s on 4 vCPUs (AMD EPYC).", "r²SCAN single point, 11 runs: from 8 s (4 atoms, 144 k-points, spin-polarised) to 22 s (8 atoms, 384 k-points, spin-polarised, light settings) on 4 vCPUs (AMD EPYC), summing to 2.6 min.", "r²SCAN single point, 7 runs (spin-polarised): from 11 s (8 atoms, 432 k-points, light settings) to 52 s (8 atoms, 2,040 k-points) on 16 vCPUs (AMD EPYC), summing to 2.9 min.", "r²SCAN relaxation, 6 runs (spin-polarised): from 9 s (4 atoms, 704 k-points, 5 steps) to 92 s (8 atoms, 2,040 k-points, 4 steps) on 16 vCPUs (AMD EPYC), summing to 3.4 min.", "r²SCAN single point with band energies (4 atoms, 4,080 k-points, bands at 553 k-points, spin-polarised): 21 s on 16 vCPUs (AMD EPYC).", "r²SCAN single point with density of states (4 atoms, 2,592 k-points, spin-polarised): 19 s on 16 vCPUs (AMD EPYC).", "r²SCAN+SOC single point with density of states (4 atoms, 2,592 k-points): 54 s on 16 vCPUs (AMD EPYC).", "Together these used 2.3 vCPU-hours."]}}